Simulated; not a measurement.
{"formula": "Hf2RuGa2", "space_group": "P4/mbm", "property": "Mössbauer parameters", "of": {"nucleus": "99Ru"}, "method": {"name": "r²SCAN", "program": "dft", "known_error": "In our tests its isomer shifts missed 11 measured ones by 0.06 mm/s on average, of a range of 1.9."}, "notes": ["The parameters are for atoms at rest. Velocities are for the γ ray of 89.4 keV. The coupling is eQVzz, for the excited level's tabulated quadrupole moment Q of +231 mb (Stone, IAEA, INDC(NDS)-0833, 2021).", "The hyperfine field rests on the calculated magnetic order, leaves out its orbital and dipolar parts, which can be as large, and isn't given as a value. In our tests on two oxides, with parallel spins, it was 0.9 and 2.9 times the measured one.", "The isomer shift is against Ru metal, from the density at the nucleus by a straight line that is fitted to the measured shifts of 11 sites. Four of those are complex ions, which we calculated in salts of our own choice. We haven't compared this nucleus's calculated couplings with measured ones.", "Spin–orbit coupling is left out, which can move the gradients at and beside Hf. In our tests it moved some heavy elements' by next to nothing, and Bi's in Bi₂Se₃ by over half.", "The gradients are those of the magnetic state, whose order, uneven filling of the orbitals or slight distortion can give a site a gradient or an asymmetry that the structure's symmetry forbids.", "The remaining notes are on the crystal's structure and ground state.", "The magnetic orders were compared without spin–orbit coupling, which is strong on Ru, and can change which is lowest."], "caution": "The crystal's structure or ground state is in some doubt; see the notes after the results.", "structure": {"cell": {"a": 6.69, "c": 3.792}, "sites": [["Hf", "4g", 0.1735, 0.6735, 0], ["Ru", "2b", 0, 0, 0.5], ["Ga", "4h", 0.3692, 0.8692, 0.5]], "relaxed_in": "r²SCAN", "starting_structure": "a calculated one from the Alexandria database"}, "values": {"sites": {"Ru": {"isomer_shift_mm_per_s": -0.35, "quadrupole_coupling_mm_per_s": 0.87, "Vzz_1e21_V_per_m2": 11.2, "asymmetry": 0, "Vzz_axis": "along c", "contact_hyperfine_field_T": null}}}, "ground_state": {"method": "r²SCAN", "program": "dft", "energy_above_hull_meV_per_atom": 45, "magnetic_order": "ferromagnetic", "kind_of_order_is_decided_in_this_method": false}, "notes_on_the_results": {"notes": ["At Ru the calculation gives a contact hyperfine field of +0.3 T, counted as positive along the crystal's net spin moment.", "By Löwdin's projections, Ru's d orbitals hold 7.32 electrons, and dxy + dx²−y² − (dxz + dyz)/2 − dz² is −0.05, with z along the axis of Vzz. These counts move charge from anions to cations, so they compare only between sites with like neighbours, and to about 0.03 electron. A positive imbalance makes Vzz more positive, but uneven p orbitals, which aren't counted, often outweigh it.", "The remaining notes are on the crystal's structure and ground state.", "The magnetic order is undecided, since the lowest states are too close to rank with confidence. DFT often gives a metal weak moments that the real one lacks, so this one's may not be real."]}, "run_times": {"this_property": ["r²SCAN single point with electric field gradients, 2 runs (10 atoms, spin-polarised): 29 s (1,078 k-points) and 53 s (2,160 k-points) on 16 vCPUs (AMD EPYC).", "r²SCAN single point (10 atoms, 504 k-points, spin-polarised): 83 s on 4 vCPUs (AMD EPYC).", "Together these used 27 vCPU-minutes."]}}